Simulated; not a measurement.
{"formula": "Tb3Si2S8I", "space_group": "C2/c", "property": "lattice thermal conductivity", "of": {"temperature_K": 600}, "method": {"name": "the phonons' Boltzmann equation with three-phonon, four-phonon and isotope scattering, and wave-like tunnelling between branches, on forces from r²SCAN", "program": "Our DFT code, phono3py 4.13 and FourPhonon 1.3, with our own scripts for the force constants", "known_error": "In our test of r²SCAN near 300 K on 7 crystals with such strongly damped phonons, it was typically a factor of 1.4 from the measured value, and mostly too low."}, "notes": ["The conductivity is a mean over directions, for the perfect lattice as it is at 0 K, whether or not that survives to this temperature.", "The force constants were fitted to the forces in 70 randomly displaced supercells, with Born charges found by perturbation theory in our DFT code with r²SCAN.", "The strongest bonds set the cubic forces' share, which says little of a loosely held atom.", "The carriers' medians are weighted by the heat that each mode carries, and that of the free path needn't be the product of the other two. These medians follow whichever modes still carry the heat, so more scattering can raise them.", "Branches are counted from the lowest at each wavevector.", "The phonons' mesh has 210 wavevectors, and a listed mode's share of the heat is that of all its equivalent wavevectors together. The modes nearest Γ also stand for the longer waves that the mesh misses, so their shares, and those of the lowest frequencies, depend on the mesh. The four-phonon rates are sampled at random, so the lifetime and share of a mode that is scattered mostly that way can be far off.", "Tunnelling between branches is in the conductivity, and is left out of the shares of the heat and of the medians.", "The 4f levels of Tb, which scatter phonons and hold heat in a real crystal, are left out.", "An element's sites are numbered in the order in which the structure lists them.", "Wavevectors q are in the reciprocal axes of the conventional cell.", "Our tests of these vibrations against measurement had no crystal with a partly filled 4f shell in the core.", "The values leave out spin–orbit coupling.", "The remaining notes are on the crystal's structure and ground state.", "Tb is calculated as trivalent, with its 4f electrons held in the core, so their moment and levels are left out. Its PAW file is pslibrary's, regenerated with an added f projector that was set by agreement with VASP.", "The gap in r²SCAN is usually too narrow, but the 4f levels that are left out, above all Pr's and Tb's, can really lie inside a wide gap, and make the real one narrower still.", "With spin–orbit coupling a gap in r²SCAN is usually too narrow, so it needn't be nearer the real one than the gap without.", "The ground state's values with spin–orbit coupling are our DFT code's without it, plus the changes that VASP finds in r²SCAN, since our DFT code can't add it with our PAW files that hold 4f electrons in the core."], "caution": "Some of these results are doubtful; see the notes after them.", "structure": {"cell": {"a": 15.743, "b": 7.649, "c": 10.665, "beta": 99.41}, "sites": [["Tb", "4e", 0, 0.1143, 0.25], ["Tb", "8f", 0.2014, 0.3745, 0.6802], ["Si", "8f", 0.158, 0.0383, 0.0241], ["S", "8f", 0.0682, 0.1641, 0.5319], ["S", "8f", 0.1432, 0.2514, 0.1442], ["S", "8f", 0.147, 0.0982, 0.829], ["S", "8f", 0.2178, 0.4332, 0.4131], ["I", "4e", 0, 0.5199, 0.25]], "relaxed_in": "r²SCAN", "starting_structure": "a measured one from the Crystallography Open Database"}, "values": {"conductivity_W_per_m_K": 0.52, "conductivity_by_axis_W_per_m_K": {"a": 0.43, "b": 0.52, "c": 0.61}, "isotopically_pure_conductivity_W_per_m_K": 0.53, "conductivity_in_100_nm_grains_W_per_m_K": 0.5, "conductivity_by_axis_within_one_100_nm_grain_W_per_m_K": {"a": 0.42, "b": 0.49, "c": 0.57}, "frequency_below_which_heat_is_carried_in_100_nm_grains_cm-1": {"50%": 36, "90%": 222}, "percent_of_heat_by_the_lowest_three_branches_in_100_nm_grains": 58, "lattice_thermal_diffusivity_mm2_per_s": 0.3, "isochoric_heat_capacity_MJ_per_m3_K": 1.77, "heat_carriers": {"median_free_path_nm": 5.2, "median_speed_km_per_s": 2.0, "median_lifetime_ps": 2.5, "percent_of_heat_capacity_that_carries_half_the_heat": 0.42}, "frequency_below_which_heat_is_carried_cm-1": {"50%": 32, "90%": 205}, "percent_of_heat_by_frequency_cm-1": {"0 to 50": 66, "50 to 100": 15, "100 to 150": 5, "150 to 200": 4, "200 to 250": 3, "250 to 300": 3, "over 300": 4}, "percent_of_heat_by_branch": {"1": 16, "2": 27, "3": 20, "4": 1, "5": 2, "6": 2, "7 to 84": 32}, "modes_that_carry_the_most_heat": [{"branch": 2, "at": "q = (0, 0, 1/5)", "equivalent_wavevectors": 2, "frequency_cm-1": 18, "speed_km_per_s": 2.7, "lifetime_ps": 20, "percent_of_heat": 6.4}, {"branch": 3, "at": "q = (0, 1/7, 0)", "equivalent_wavevectors": 2, "frequency_cm-1": 26, "speed_km_per_s": 4.1, "lifetime_ps": 6.9, "percent_of_heat": 5.0}, {"branch": 2, "at": "q = (0, 1/7, 0)", "equivalent_wavevectors": 2, "frequency_cm-1": 17, "speed_km_per_s": 2.6, "lifetime_ps": 16, "percent_of_heat": 4.8}, {"branch": 3, "at": "q = (0, 0, 1/5)", "equivalent_wavevectors": 2, "frequency_cm-1": 29, "speed_km_per_s": 4.1, "lifetime_ps": 5.4, "percent_of_heat": 4.2}, {"branch": 3, "at": "q = (1/3, 0, 0)", "equivalent_wavevectors": 2, "frequency_cm-1": 30, "speed_km_per_s": 3.9, "lifetime_ps": 4.9, "percent_of_heat": 3.9}, {"branch": 2, "at": "q = (0, 1/7, 1/5)", "equivalent_wavevectors": 4, "frequency_cm-1": 20, "speed_km_per_s": 2.1, "lifetime_ps": 6.4, "percent_of_heat": 2.3}, {"branch": 2, "at": "q = (1/3, 1/7, 0)", "equivalent_wavevectors": 4, "frequency_cm-1": 21, "speed_km_per_s": 2.3, "lifetime_ps": 4.7, "percent_of_heat": 2.2}, {"branch": 3, "at": "q = (0, 1/7, 1/5)", "equivalent_wavevectors": 4, "frequency_cm-1": 39, "speed_km_per_s": 2.7, "lifetime_ps": 3.3, "percent_of_heat": 1.9}], "heat_capacity_weighted_anharmonic_linewidth_percent_of_frequency": 7.4, "cubic_forces_at_classical_thermal_displacements_percent_of_harmonic": 22, "four_phonon_percent_of_heat_carrying_phonons_scattering": 22, "tunnelling_percent_of_conductivity": 54}, "ground_state": {"method": "r²SCAN", "program": "our DFT code", "energy_above_hull_meV_per_atom": 13, "magnetic_order_without_4f_moments": "none"}, "notes_on_the_results": {"notes": ["The conductivity would be 15% higher without four-phonon scattering, and unchanged in the relaxation-time approximation.", "Our own correction for the longest sound waves, which phono3py's mesh samples poorly, gives 8% of the conductivity.", "The grains' walls are taken to scatter every phonon. The conductivity in grains includes 0.28 W/(m K) of tunnelling, which was calculated again with the walls' scattering added to the modes' widths. The values by axis within one grain include tunnelling.", "Tunnelling isn't calculated again for the mean values without four-phonon scattering and with one isotope of each element, but is held at 0.28 W/(m K).", "By the fitted force constants, the lowest optical mode at Γ is 43 cm⁻¹, moving the atoms mostly along c, with 60% of its kinetic energy on I and 32% on Tb (28% on Tb1); and the lowest mode of the waves that double the cell, at the zone-boundary point q = (1, 0, 0), is 28 cm⁻¹, moving the atoms mostly along c, with 57% of its kinetic energy on Tb (46% on Tb2 and 11% on Tb1) and 34% on S (10% on S1). Under 40 cm⁻¹ the fit can be off by tens of cm⁻¹, and can hide a weak instability. A mode can be low because its atoms are heavy, so these shares needn't show which atom is held most loosely.", "At 600 K its phonons are strongly damped. Heat then also shifts their frequencies, which is left out, and can change the value by a third or more.", "A separate calculation of its harmonic spectrum, by frozen waves, found no imaginary mode at its own wavevectors.", "The remaining notes are on the crystal's structure and ground state.", "The ground state's band edges weren't searched for again with spin–orbit coupling, so its gap with that may be too wide."]}, "run_times": {"this_property": ["Drawing of randomly displaced supercells: 2 s on 4 vCPUs (AMD EPYC).", "Our DFT code, r²SCAN single point, 72 runs: from 9 s (84 atoms, 2 k-points) to 3.4 min (140 atoms, 4 k-points) on 16 vCPUs, summing to 32 min.", "Our DFT code, r²SCAN single point, 2 runs (84 atoms, 1 k-point): 24 to 27 s each on 4 vCPUs (Intel Xeon).", "Our DFT code, r²SCAN DFPT permittivity and Born charges with their ground state (28 atoms, 30 k-points, 240-point k-mesh for the field's response in a reduced basis): 7.7 min on 16 vCPUs (AMD EPYC).", "phono3py and FourPhonon, phonon Boltzmann transport with three-phonon scattering and randomly sampled four-phonon processes, after a fit of force constants to given forces (28 atoms, 210 three-phonon q-points): 10 min on 16 vCPUs (AMD EPYC).", "Together these used 13 vCPU-hours."]}}